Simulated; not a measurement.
{"formula": "Li2TiF6", "space_group": "P4_2/mnm", "property": "phonon spectrum", "method": {"name": "harmonic phonons by finite displacements in r²SCAN", "program": "The DFT code for the forces and phonopy 4.13 for the interpolation, with our own scripts for the force constants and sums", "known_error": "In our tests of r²SCAN on insulators without moments, the highest optical frequency at Γ, without any longitudinal shift, was typically 1.3% from the measured one (91 crystals) and the entropy at 298 K 1.2% (62), with nine in ten within about 6 and 4%, but one soft polar mode was 30% too low."}, "notes": ["The force constants are from frozen waves at 8 distinct wavevectors, on a superlattice that is at least 13 Å across.", "The LO–TO splitting is from Born charges and ε∞ found by perturbation theory with r²SCAN.", "The optical frequencies at Γ are without the shift of the longitudinal modes.", "The sums over the modes are given whether or not the crystal survives to each temperature, and leave out anharmonicity and thermal expansion.", "An instability between the calculated wavevectors could be missed, as could a weak one to a uniform strain.", "The Debye temperature is that of a Debye spectrum with the same mean frequency, and can lie far from the usual one, which rests on the sound waves.", "The dispersion's lines are in the reciprocal axes of the conventional cell, and run from Γ up to the wave that doubles the primitive cell. A point with * is interpolated, which is least sure for the lowest branches, and can make a real mode imaginary. At ζ = 0 the longitudinal modes have their shift for that direction.", "The remaining notes are on the crystal's structure and ground state.", "The gap of a halide in r²SCAN is typically 25 to 35% too narrow, by our tests."], "values": {"has_imaginary_modes": false, "highest_frequency_cm-1": 719, "optical_frequencies_at_gamma_cm-1": [69, 88, 88, 115, 146, 149, 149, 165, 183, 183, 213, 213, 213, 222, 231, 231, 243, 243, 246, 246, 264, 284, 292, 292, 294, 297, 308, 311, 311, 313, 318, 320, 320, 329, 329, 365, 369, 390, 444, 485, 485, 495, 526, 526, 530, 559, 578, 578, 611, 623, 710], "highest_longitudinal_frequency_at_gamma_cm-1": 719, "frequencies_at_zone_boundary_cm-1": {"Z": [56, 56, 58, 58, 89, 89, 103, 103, 165, 165, 173, 173, 192, 192, 226, 226, 226, 226, 230, 230, 246, 246, 251, 251, 294, 294, 301, 301, 302, 302, 303, 303, 323, 323, 327, 327, 334, 334, 376, 376, 444, 444, 482, 482, 517, 517, 540, 540, 568, 568, 616, 616, 715, 715], "X": [102, 102, 106, 106, 130, 130, 132, 132, 146, 146, 165, 165, 189, 189, 190, 190, 233, 233, 242, 242, 253, 253, 260, 260, 270, 270, 279, 279, 292, 292, 296, 296, 325, 325, 332, 332, 361, 361, 386, 386, 419, 419, 474, 474, 489, 489, 549, 549, 617, 617, 623, 623, 674, 674], "R": [104, 104, 110, 110, 122, 122, 130, 130, 147, 147, 176, 176, 190, 190, 190, 190, 230, 230, 246, 246, 254, 254, 256, 256, 272, 272, 283, 283, 285, 285, 293, 293, 325, 325, 335, 335, 356, 356, 399, 399, 405, 405, 470, 470, 519, 519, 533, 533, 606, 606, 618, 618, 680, 680], "A": [105, 105, 115, 115, 128, 128, 133, 133, 138, 138, 160, 160, 165, 165, 177, 177, 198, 198, 214, 214, 252, 252, 261, 261, 280, 280, 308, 308, 308, 308, 315, 315, 316, 316, 342, 342, 349, 349, 355, 355, 417, 417, 489, 489, 531, 531, 575, 575, 593, 593, 608, 608, 613, 613], "M": [106, 106, 116, 116, 124, 124, 126, 126, 130, 130, 162, 162, 165, 165, 177, 177, 202, 202, 207, 207, 252, 252, 261, 261, 285, 285, 296, 296, 306, 306, 310, 310, 332, 332, 338, 338, 346, 346, 373, 373, 409, 409, 497, 497, 532, 532, 548, 548, 595, 595, 611, 611, 626, 626]}, "dispersion_cm-1": {"(ζ, 0, 0)": {"ζ = 0": [0, 0, 0, 69, 88, 88, 115, 146, 149, 149, 165, 183, 183, 213, 213, 215, 222, 231, 232, 243, 246, 246, 264, 272, 284, 292, 292, 294, 297, 308, 311, 313, 318, 320, 320, 323, 329, 365, 369, 390, 399, 443, 485, 485, 495, 526, 530, 559, 572, 578, 611, 623, 706, 710], "ζ = 1/4*": [56, 68, 84, 101, 110, 116, 119, 126, 142, 159, 160, 166, 194, 196, 209, 216, 226, 226, 240, 244, 245, 251, 258, 267, 270, 275, 288, 292, 296, 296, 297, 307, 321, 322, 330, 330, 341, 373, 378, 379, 413, 440, 467, 487, 489, 491, 549, 560, 574, 612, 621, 630, 682, 697], "ζ = 1/2": [102, 102, 106, 106, 130, 130, 132, 132, 146, 146, 165, 165, 189, 189, 190, 190, 233, 233, 242, 242, 253, 253, 260, 260, 270, 270, 279, 279, 292, 292, 296, 296, 325, 325, 332, 332, 361, 361, 386, 386, 419, 419, 474, 474, 489, 489, 549, 549, 617, 617, 623, 623, 674, 674]}, "(ζ, ζ, 0)": {"ζ = 0": [0, 0, 0, 69, 88, 88, 115, 146, 149, 149, 165, 183, 183, 213, 213, 215, 222, 231, 232, 243, 246, 246, 264, 272, 284, 292, 292, 294, 297, 308, 311, 313, 318, 320, 320, 323, 329, 365, 369, 390, 399, 443, 485, 485, 495, 526, 530, 559, 572, 578, 611, 623, 706, 710], "ζ = 1/4": [68, 77, 108, 109, 124, 126, 126, 129, 137, 145, 153, 175, 184, 189, 193, 206, 213, 217, 232, 241, 244, 246, 258, 270, 270, 276, 292, 294, 299, 299, 302, 314, 325, 325, 325, 330, 341, 365, 369, 387, 402, 436, 472, 489, 491, 504, 536, 579, 601, 607, 610, 622, 658, 682], "ζ = 1/2": [106, 106, 116, 116, 124, 124, 126, 126, 130, 130, 162, 162, 165, 165, 177, 177, 202, 202, 207, 207, 252, 252, 261, 261, 285, 285, 296, 296, 306, 306, 310, 310, 332, 332, 338, 338, 346, 346, 373, 373, 409, 409, 497, 497, 532, 532, 548, 548, 595, 595, 611, 611, 626, 626]}, "(0, 0, ζ)": {"ζ = 0": [0, 0, 0, 69, 88, 88, 115, 146, 149, 149, 165, 183, 183, 213, 213, 213, 222, 231, 231, 243, 243, 246, 246, 268, 284, 292, 292, 294, 308, 311, 311, 313, 318, 320, 320, 329, 329, 349, 369, 390, 440, 443, 485, 485, 495, 526, 526, 530, 578, 578, 611, 623, 710, 719], "ζ = 1/4*": [30, 30, 55, 75, 79, 79, 106, 135, 156, 156, 175, 179, 179, 207, 217, 217, 229, 230, 230, 237, 237, 249, 249, 262, 290, 293, 293, 297, 305, 305, 306, 312, 320, 323, 323, 332, 332, 342, 371, 384, 442, 444, 483, 483, 502, 527, 532, 532, 574, 574, 612, 621, 712, 718], "ζ = 1/2": [56, 56, 58, 58, 89, 89, 103, 103, 165, 165, 173, 173, 192, 192, 226, 226, 226, 226, 230, 230, 246, 246, 251, 251, 294, 294, 301, 301, 302, 302, 303, 303, 323, 323, 327, 327, 334, 334, 376, 376, 444, 444, 482, 482, 517, 517, 540, 540, 568, 568, 616, 616, 715, 715]}}, "density_of_states": {"bin_width_cm-1": 40, "percent_of_modes": [0, 1, 8, 9, 9, 8, 13, 11, 10, 4, 3, 2, 5, 2, 4, 6, 2, 1]}, "mean_frequency_cm-1": 315, "mean_frequency_by_element_cm-1": {"Li": 329, "Ti": 360, "F": 302}, "debye_temperature_of_the_mean_frequency_K": 603, "widest_gap_cm-1": 15, "branch_groups": [{"branches": 42, "range_cm-1": [0, 449], "kinetic_energy_percent": {"F": 65, "Li": 26}}, {"branches": 12, "range_cm-1": [464, 719], "kinetic_energy_percent": {"F": 71, "Ti": 21}}], "zero_point_energy_meV_per_atom": 58.5, "vibrational_free_energy_meV_per_atom": {"50 K": 58, "100 K": 57, "200 K": 47, "298 K": 30, "600 K": -62, "1000 K": -240}, "vibrational_entropy_J_per_K_mol_atoms": {"50 K": 1.0, "100 K": 4.7, "200 K": 13.5, "298 K": 20.9, "600 K": 36.4, "1000 K": 48.6}, "isochoric_heat_capacity_J_per_K_mol_atoms": {"50 K": 2.7, "100 K": 8.6, "200 K": 16.6, "298 K": 20.2, "600 K": 23.5, "1000 K": 24.4}, "isochoric_specific_heat_at_298_K_J_per_g_K": 1.03, "mean_on_site_force_constant_N_per_m": {"Li": 48, "Ti": 507, "F": 133}, "rms_displacement_along_one_axis_at_298_K_Å": {"Li": 0.128, "Ti": 0.081, "F": 0.11}, "rms_displacement_along_one_axis_at_0_K_Å": {"Li": 0.091, "Ti": 0.042, "F": 0.064}, "rms_displacement_by_axis_at_298_K_Å": {"Li": {"c": 0.116, "perpendicular to c": 0.134}, "Ti": {"c": 0.079, "perpendicular to c": 0.082}, "F": {"c": 0.106, "perpendicular to c": 0.112}}}, "structure": {"cell": {"a": 4.623, "c": 8.876}, "sites": [["Li", "4e", 0, 0, 0.3384], ["Ti", "2a", 0, 0, 0], ["F", "4f", 0.2874, 0.2874, 0], ["F", "8j", 0.3056, 0.3056, 0.3452]], "relaxed_in": "r²SCAN", "starting_structure": "a measured one from the Crystallography Open Database"}, "ground_state": {"method": "r²SCAN", "program": "dft", "energy_above_hull_meV_per_atom": 0, "magnetic_order": "none"}, "notes_on_the_results": {"notes": ["The zone's boundary is listed only where a wave doubles the cell. The softest mode there has 63% of its kinetic energy on F and 30% on Ti, and moves the atoms mostly perpendicular to c."]}, "run_times": {"this_property": ["r²SCAN single point, 11 runs (18 atoms, 64 k-points): 12 to 20 s each on 4 vCPUs (AMD EPYC), summing to 3.4 min.", "r²SCAN single point, 49 runs: from 10 s (36 atoms, 32 k-points) to 40 s (72 atoms, 16 k-points) on 16 vCPUs, summing to 15 min.", "r²SCAN DFPT permittivity and Born charges with their ground state (18 atoms, 75 k-points, further k-points of its own for the field's response): 8 s on 16 vCPUs (AMD EPYC).", "phonopy, phonon spectrum and thermal properties from given force constants (18 atoms): 3 s on 4 vCPUs (AMD EPYC).", "phonopy, phonon density of states from given force constants (18 atoms): 2 s on 4 vCPUs (AMD EPYC).", "phonopy, phonon dispersion from given force constants (18 atoms): 2 s on 4 vCPUs (AMD EPYC).", "Together these used 4.2 vCPU-hours."]}}